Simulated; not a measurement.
{"formula": "CuP4S3Br", "space_group": "P-1", "property": "refractive index and optical absorption", "method": {"name": "r²SCAN+rVV10 by independent particles, moved to HSE06's gap, without excitons, local fields, phonons or spin–orbit coupling", "program": "dft", "known_error": "In our tests on 54 crystals with direct gaps over 1.2 eV, it missed the refractive index measured below the gap by 3% on average, while Abbe numbers were about a quarter too high, and absorption near the edge was often only half the measured."}, "notes": ["Local fields would lower the index and the absorption most for light polarised perpendicular to its layers. In our tests on four layered semiconductors, that index less the one within the layers was 0.2 to 0.6 too high, so a large birefringence may be half the real one, and a small one many times too small or of the wrong sign.", "The onsets share the error of HSE06's gap. In our tests on 80 compounds of Cu or Ag, HSE06 missed the measured gap by 0.35 eV on average, and was usually too narrow.", "Coordinates of k are in the reciprocal axes of the conventional cell.", "The remaining notes are on the crystal's structure and ground state.", "r²SCAN+rVV10 puts Cu's and Ag's filled d levels too high, so such a compound's gap is typically 0.6 to 1.1 eV too narrow, and can close."], "structure": {"cell": {"a": 6.328, "b": 9.208, "c": 15.535, "alpha": 98.8, "beta": 97.76, "gamma": 106.6}, "sites": [["Cu", "2i", -0.004, 0.1087, 0.292], ["Cu", "2i", 0.3546, 0.6582, 0.582], ["P", "2i", 0.0127, 0.8862, 0.3234], ["P", "2i", 0.1174, 0.1859, 0.1744], ["P", "2i", 0.1386, 0.3598, 0.0057], ["P", "2i", 0.1351, 0.5621, 0.3062], ["P", "2i", 0.154, 0.4468, 0.6215], ["P", "2i", 0.1931, 0.6851, 0.4503], ["P", "2i", 0.3476, 0.1114, 0.0925], ["P", "2i", 0.4661, 0.3443, 0.1865], ["S", "2i", 0.0834, 0.7305, 0.9113], ["S", "2i", 0.1344, 0.7419, 0.2381], ["S", "2i", 0.2219, 0.915, 0.4463], ["S", "2i", 0.2508, 0.1666, 0.9702], ["S", "2i", 0.2845, 0.2759, 0.6596], ["S", "2i", 0.4149, 0.4986, 0.1059], ["Br", "2i", 0.249, 0.3042, 0.4186], ["Br", "2i", 0.3772, 0.8882, 0.6917]], "relaxed_in": "r²SCAN+rVV10", "starting_structure": "a calculated one from the Materials Project"}, "values": {"refractive_index_at_long_wavelengths": 2.43, "electronic_permittivity": 5.89, "refractive_index_at_589_nm": 2.57, "refractive_index_at_589_nm_by_polarisation": {"at 25° from a": 2.47, "at 60° from b": 2.5, "at 38° from b": 2.73}, "birefringence_at_long_wavelengths": 0.213, "birefringence_at_589_nm": 0.259, "abbe_number": 12, "onset_of_direct_absorption_at_1_per_μm_eV": 3.12, "onset_above_band_gap_eV": 0.19, "onset_of_direct_absorption_at_10_per_μm_eV": 3.64, "direct_absorption_at_589_nm_per_μm": 0, "efficiency_of_an_ideal_solar_cell_0.5_μm_thick_by_direct_absorption_percent": 3.1}, "ground_state": {"method": "r²SCAN+rVV10", "program": "dft", "energy_above_hull_meV_per_atom": 0, "magnetic_order": "none"}, "notes_on_the_results": {"notes": ["Every transition is moved up by 0.90 eV, which makes the least direct gap 3.11 eV, as in HSE06. The band gap in HSE06 is 2.93 eV, and without phonons nothing is absorbed between the two.", "The transition across r²SCAN+rVV10's least direct gap, at a point near k = (0.1, −0.13, 0.25), is weak: its Kane energy 2|p|²/m is 0.11 eV, as a mean over polarisations. The first transition at that point whose mean Kane energy is 1 eV or more lies 1.20 eV higher.", "Some polarisation reaches 1 per μm at 3.11 eV, and at 3.24 eV all of them do, a spread of 0.13 eV. The first polarisation lies at 7° from b and the last at 30° from a, 82° apart.", "Up to 10 eV, the mean ε₂, smoothed, has peaks of 8.0 at 5.2 eV and 7.1 at 8.7 eV.", "Sunlight (AM1.5G) offers 2.3 mA/cm² above the band gap of 2.93 eV, of which a film 500 nm thick on a mirror, with no reflection at its front, absorbs 1.3 by direct transitions. With only the radiative loss of a perfect absorber with that gap, a film's efficiency would be 3.1%."]}, "run_times": {"this_property": ["HSE06 single point with band energies (36 atoms, 8 k-points, bands at 7 k-points): 64 s on 32 vCPUs (AMD EPYC).", "r²SCAN+rVV10 single point with independent-particle optics, 2 runs (36 atoms, 24 k-points): 54 s (1 k-point for the optics, 61 empty bands) and 17 min (155 empty bands) on 16 vCPUs (AMD EPYC).", "Together these used 5.3 vCPU-hours."]}}